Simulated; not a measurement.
{"formula": "LaPd6Sb4", "space_group": "P-6m2", "property": "relaxed structure and formation energy", "method": {"name": "r²SCAN", "program": "dft", "known_error": "On compounds other than oxides and halides in our tests, it missed measured formation enthalpies by 0.06 eV per atom and volumes by 1.6% on average. Its competing phases and elements may have used any of our builds. Put on one zero, their energies agreed within 0.13 meV per atom in nine of ten, but about one magnetic run in fifty ended in another state."}, "notes": ["A learned potential took the relaxation's first steps, and DFT finished it. No distortion of lower symmetry was looked for, except any that an order of spins or orbitals brings, so the crystal may be unstable against one.", "The values with spin–orbit coupling rest on a further run, with no atom moved. All the others leave it out.", "The hull is built from a list of measured and predicted phases of these elements, in the same method. Most of those were relaxed by a learned potential and then loosely by DFT, which in a few left the potential's cell as it was.", "In our tests the cohesive energies of 22 transition metals missed by 0.4 eV per atom on average, and a compound carries its elements' errors in proportion.", "The states at the Fermi level are averaged over about 0.1 eV.", "A label such as Pd1 counts that element's sites, in the structure's order.", "The formation energy is relative to double hcp La, fcc Pd (ferromagnetic in r²SCAN, unlike the real metal; the moments lower that metal by about 10 meV per Pd atom) and rhombohedral Sb.", "Our list of phases has no other structure of this formula, so none was compared."], "values": {"formation_energy_eV_per_atom": -0.632, "energy_above_hull_meV_per_atom": 49, "cohesive_energy_eV_per_atom": 4.15, "band_gap_eV": 0.0, "states_at_fermi_level_per_eV_per_atom": 0.35, "unenhanced_sommerfeld_coefficient_mJ_per_K2_per_mol_of_atoms": 0.83, "density_g_per_cm3": 9.62, "volume_Å3_per_atom": 19.84, "magnetic_order": "none", "formation_energy_with_spin_orbit_eV_per_atom": -0.625, "band_gap_with_spin_orbit_eV": 0.0, "states_at_fermi_level_with_spin_orbit_per_eV_per_atom": 0.35, "dimensions_of_bonding": 3, "is_polar": false, "nearest_neighbours_Å": {"Pd–Sb": 2.63, "La–Sb": 3.31}, "neighbours": {"La": "6 Sb at 3.31 Å and 12 Pd (6 at 3.46 and 6 at 3.87 Å)", "Pd1": "5 Sb (1 at 2.74 and 4 at 2.80 Å), 6 Pd (2 at 2.93 and 4 at 3.21 Å) and 2 La at 3.87 Å", "Pd2": "4 Sb (2 at 2.63 and 2 at 2.74 Å), 6 Pd (2 at 2.97 and 4 at 3.21 Å) and 2 La at 3.46 Å", "Sb1": "9 Pd at 2.74 Å", "Sb2": "6 Pd (2 at 2.63 and 4 at 2.80 Å), 2 Sb at 3.29 Å and 2 La at 3.31 Å"}, "lowest_mixture_of_other_formulas": [{"formula": "LaPd3Sb2", "space_group": "C2/m", "share_of_atoms": 0.545, "formation_energy_eV_per_atom": -0.881, "structure_is_from": "Alexandria"}, {"formula": "Pd2Sb", "space_group": "Cmc2_1", "share_of_atoms": 0.273, "formation_energy_eV_per_atom": -0.446, "structure_is_from": "the Materials Project"}, {"formula": "PdSb", "space_group": "P6_3/mmc", "share_of_atoms": 0.182, "formation_energy_eV_per_atom": -0.429, "structure_is_from": "the Materials Project"}], "energy_above_that_mixture_meV_per_atom": 49}, "structure": {"cell": {"a": 7.671, "c": 4.284}, "sites": [["La", "1a", 0, 0, 0], ["Pd", "3j", 0.5394, 0.4606, 0], ["Pd", "3k", 0.2042, 0.7958, 0.5], ["Sb", "1c", "1/3", "2/3", 0], ["Sb", "3k", 0.8098, 0.1902, 0.5]], "relaxed_in": "r²SCAN", "before_relaxation": {"source": "a calculated one from the Alexandria database", "space_group": "P-6m2", "cell": {"a": 7.725, "c": 4.296}, "sites": [["La", "1a", 0, 0, 0], ["Pd", "3j", 0.5388, 0.4612, 0], ["Pd", "3k", 0.2038, 0.7962, 0.5], ["Sb", "1c", "1/3", "2/3", 0], ["Sb", "3k", 0.81, 0.19, 0.5]]}}, "notes_on_the_results": {"notes": ["The relaxed crystal is itself among the listed phases, one from Alexandria.", "No lower state came from starting with parallel spins."]}, "run_times": {"relaxation_and_ground_state": ["The learned potential PET-MAD, first guess at the structure, which DFT may not use (11 atoms): 9 s on 4 vCPUs (Intel Xeon).", "r²SCAN single point, 5 runs (11 atoms): from 12 s (200 k-points, light settings) to 35 s (588 k-points) on 4 vCPUs (AMD EPYC), summing to 2.0 min.", "r²SCAN relaxation (11 atoms, 225 k-points, 5 steps): 15 s on 16 vCPUs (AMD EPYC).", "r²SCAN single point with band energies (11 atoms, 225 k-points, bands at 116 k-points): 19 s on 16 vCPUs (AMD EPYC).", "r²SCAN single point with density of states (11 atoms, 112 k-points, 896-point k-mesh for the density of states): 30 s on 4 vCPUs (AMD EPYC).", "r²SCAN+SOC single point with density of states (11 atoms, 112 k-points, 896-point k-mesh for the density of states): 39 s on 16 vCPUs (AMD EPYC).", "Together these used 30 vCPU-minutes."]}}